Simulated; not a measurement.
{"series": "Films of Ta2Be (space group I4/mcm) with diffuse faces", "what_changes": "the face and the current's direction", "about": "These values are gathered from the members' own records, and the series may have further members that aren't given here. A pair of members is compared in the methods that have both. The methods disagree on it if two put it in opposite orders, each by more than any stated margin, and it's otherwise too close to tell if one is within that margin. Signs are counted likewise. A percentage is null where the mean size is within the margin. Agreement between methods doesn't show that they're right.", "quantities": [{"quantity": "the resistivity at 10 nm and 295 K, in µΩ cm", "methods_and_checks": ["Plane-wave PAW DFT, on perfect crystals, each at its functional's own 0 K lattice. Each film or square line is a flawless single crystal at 295 K, with the bulk's bands, and with walls that are assumed to scatter every electron diffusely. Grain boundaries, liners, surface states and confinement are left out, so the narrowest widths only show that model's limit. It's solved in the relaxation-time approximation, in which each state takes the transport time of the nearest patch of the Fermi surface in the bulk's full Boltzmann solution for scattering by phonons. A mean is over 192 evenly spread orientations, as for long grains in series. This model passed its lab check on elemental metals' films. With diffuse faces the main method differed from 16 measured rises in resistivity of thin single-crystal films, of 6 elemental metals and nearly all from one laboratory, by 39% on average (12 too low), where our limit for passing is 50%, and gave about half of the one magnet's. It differed from 12 less certain values by a factor of 1.5 on average. An earlier study of this model missed a stricter limit on more films. Lines are unchecked. No compound has a firm check. The indices count a conventional cell whose a, b and c are 6.01, 6.01 and 4.89 Å."], "members": [{"member": "(001), with the current along [100]", "r²SCAN": 43.0, "PBEsol": 50.4, "RPBE": 46.8, "r²SCAN with spin–orbit coupling": 46.4}, {"member": "(001), with the current at right angles to [100]", "r²SCAN": 43.0, "PBEsol": 50.4, "RPBE": 46.8, "r²SCAN with spin–orbit coupling": 46.4}, {"member": "(100), with the current along [001]", "r²SCAN": 25.8, "PBEsol": 27.3, "RPBE": 27.4, "r²SCAN with spin–orbit coupling": 28.5}, {"member": "(100), with the current at right angles to [001]", "r²SCAN": 40.6, "PBEsol": 47.0, "RPBE": 44.0, "r²SCAN with spin–orbit coupling": 44.4}, {"member": "(110), with the current along [001]", "r²SCAN": 26.0, "PBEsol": 27.5, "RPBE": 27.6, "r²SCAN with spin–orbit coupling": 28.7}, {"member": "(110), with the current at right angles to [001]", "r²SCAN": 44.0, "PBEsol": 51.9, "RPBE": 47.8, "r²SCAN with spin–orbit coupling": 47.1}, {"member": "(101), with the current along [11-1]", "r²SCAN": 39.4, "PBEsol": 45.1, "RPBE": 42.5, "r²SCAN with spin–orbit coupling": 42.6}, {"member": "(101), with the current at right angles to [11-1]", "r²SCAN": 40.6, "PBEsol": 46.8, "RPBE": 43.9, "r²SCAN with spin–orbit coupling": 44.0}, {"member": "(111), with the current along [10-1]", "r²SCAN": 37.0, "PBEsol": 42.0, "RPBE": 39.8, "r²SCAN with spin–orbit coupling": 40.2}, {"member": "(111), with the current at right angles to [10-1]", "r²SCAN": 40.7, "PBEsol": 47.1, "RPBE": 44.1, "r²SCAN with spin–orbit coupling": 43.9}], "agreement": {"margin": 0.4, "all methods": {"on_each_member's_sign": {"agree": 10, "disagree": 0}, "on_each_pair's_order": {"agree": 40, "disagree": 0, "too_close_to_tell": 5}}, "PBEsol against r²SCAN": {"on_each_member's_sign": {"agree": 10, "disagree": 0}, "on_each_pair's_order": {"agree": 40, "disagree": 0, "too_close_to_tell": 5}, "mean_difference": 5.54, "mean_absolute_difference_as_percent_of_the_mean_size": 14.6, "mean_absolute_difference_in_changes_between_members_as_percent_of_their_mean_size": 35.7}, "RPBE against r²SCAN": {"on_each_member's_sign": {"agree": 10, "disagree": 0}, "on_each_pair's_order": {"agree": 40, "disagree": 0, "too_close_to_tell": 5}, "mean_difference": 3.06, "mean_absolute_difference_as_percent_of_the_mean_size": 8.1, "mean_absolute_difference_in_changes_between_members_as_percent_of_their_mean_size": 13.0}, "r²SCAN with spin–orbit coupling against r²SCAN": {"on_each_member's_sign": {"agree": 10, "disagree": 0}, "on_each_pair's_order": {"agree": 40, "disagree": 0, "too_close_to_tell": 5}, "mean_difference": 3.21, "mean_absolute_difference_as_percent_of_the_mean_size": 8.4, "mean_absolute_difference_in_changes_between_members_as_percent_of_their_mean_size": 5.3}}}]}